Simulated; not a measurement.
{"formula": "InP", "space_group": "F-43m", "property": "point defect", "of": {"defect": "S on P's site"}, "method": {"name": "HSE06 supercell at one k-point, with the atoms relaxed from where r²SCAN+rVV10 left them after a search in PBEsol, and corrected for its size, with r²SCAN+rVV10's changes of energy in a larger supercell of 128 atoms", "program": "VASP 6.6.1, with our DFT code for the band gap and the permittivities, and pydefect 0.10.1 for the correction", "known_error": "Twenty donors' levels were 0.13 eV from measured ones on average, but the eight deeper than 0.1 eV were 0.3 off and the worst 1.2; those tests had no larger supercell and no relaxation in the hybrid."}, "notes": ["Charges from +1 to −3 were calculated, in a supercell of 54 atoms whose images lie 12.5 Å apart. There, at one mean-value k-point, away from Γ, VASP relaxed 18 defect structures with PBEsol, and then, with r²SCAN+rVV10, the best at each charge that the defect held. A relaxation stops, often at its first step in the second functional, once it is predicted to gain under 4 meV more in the first or 8 meV in the second, and that gain is counted. One that runs out of steps may have up to 50 meV left. The size correction (after Kumagai and Oba) uses a static permittivity of 12.5.", "A DX centre isn't ruled out, since the search has missed that deep state of charge −1 in other such donors. Only the nearest neighbours are listed, so longer bonds may be left out.", "A shallow level's depth isn't the hybrid's own, since the model takes its mass and permittivity from the study in r²SCAN."], "caution": "The crystal's structure or ground state is in some doubt; see the notes after the results.", "structure": {"cell": {"a": 5.886}, "sites": [["In", "4a", 0, 0, 0], ["P", "4c", 0.25, 0.25, 0.25]], "relaxed_in": "r²SCAN+rVV10", "starting_structure": "a measured one from the Crystallography Open Database"}, "values": {"host_band_gap_eV": 1.42, "stable_charges": [1, 0], "further_charges_may_be_stable": true, "transition_levels": [{"charges": "+1/0", "above_valence_band_eV": 1.42, "below_conduction_band_eV": 0.0, "kind": "shallow donor"}]}, "measured": ["Measured on InP (F-43m): defect level below the conduction band 7 meV (for S, donor)."], "ground_state": {"method": "r²SCAN+rVV10", "program": "our DFT code", "energy_above_hull_meV_per_atom": 0, "magnetic_order": "none"}, "notes_on_the_results": {"notes": ["VASP then relaxed the perfect cell and five of the defect's structures in HSE06, on the same lattice but without dispersion forces. The perfect cell's atoms hardly moved. The valence-band top is the perfect cell's highest level, moved by r²SCAN's step from its k-point to the true top, and the gap of 1.4 eV is HSE06's by our DFT code.", "With r²SCAN+rVV10, VASP also relaxed the states that are stable or nearly so in a larger supercell, of 128 atoms whose images lie 16.6 Å apart, and corrected them likewise. That changed their energies by −0.01 eV at +1. HSE06 wasn't run in that cell, and its energies at those charges are given the same changes.", "As the Fermi level rises through the gap, the defect's charge goes from +1 to 0. (+1/0) is shallow: no deeper state of its electron was found, and a hydrogen-like model with a calculated band mass of 0.097 free-electron masses binds it by under 0.01 eV. No negative state was found to be stable in the gap.", "Counting from the valence-band top, the study from r²SCAN+rVV10's energies, in the same gap, has (+1/0) shallow, under 0.01 eV from the conduction-band bottom by a hydrogen-like model.", "At a charge of +1, it has 4 In at 2.63 to 2.66 Å, where P had 4 In at 2.55 Å.", "The defect's own relaxation in HSE06 gained 0.00 eV at +1, 0.00 eV at 0, 0.02 eV at −1, 0.01 eV at −2 and 0.02 eV at −3.", "The remaining notes are on the crystal's structure and ground state.", "At its size, the gap in r²SCAN+rVV10 is typically 20 to 40% too narrow, by our tests, and can be under half the real one."]}, "run_times": {"this_property": ["Our DFT code, r²SCAN single point, 2 runs (2 atoms): 2 s (6×6×6 k-mesh) and 3 s (9×9×9 k-mesh) on 4 vCPUs (Intel Xeon).", "Our DFT code, r²SCAN single point with band energies, 3 runs (2 atoms): from 4 s (7×7×7 k-mesh, bands at 4 k-points) to 7 s (6×6×6 k-mesh, bands at 45 k-points) on 4 vCPUs, summing to 17 s.", "Our DFT code, HSE06 single point with band energies (2 atoms, 7×7×7 k-mesh, bands at 2 k-points): 11 s on 16 vCPUs (AMD EPYC).", "Our DFT code, r²SCAN DFPT Γ-point phonons, permittivity and Born charges with their ground state (2 atoms, 432 k-points, 2,000-point k-mesh for the density and further k-points of its own for the field's response): 14 s on 4 vCPUs (AMD EPYC).", "pydefect, finite-size charge corrections, 28 runs: 2 to 3 s each on 4 vCPUs, summing to 57 s.", "Its runs, timed or not, include those on the perfect crystal, and the semilocal search for the defect's structures."]}}